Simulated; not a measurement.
{"formula": "Sc3CoAl", "space_group": "C2/m", "property": "magnetic moments under pressure", "method": {"name": "r²SCAN, from cells of slightly less and more volume with the shape and atoms relaxed, at 0 K", "program": "dft", "known_error": "In our tests of r²SCAN on three strongly magnetic metals, the net moment's fall with pressure was within 12% of the measured one in two of them, but three times too small in YFe₂, and in 29 crystals whose d ln m/d ln V was 1 or more, another meta-GGA found no magnetic order in half, and typically differed by a factor of two in the rest."}, "notes": ["The remaining notes are on the crystal's structure and ground state.", "r²SCAN puts the magnetic metals Cr, Fe and Co too low in energy beside many of their compounds, so one that has been made can seem unstable, most of all where that element is among its competing phases."], "caution": "The crystal's structure or ground state is in some doubt; see the notes after the results.", "values": {"log_moment_slope_with_log_volume": 8.94, "hydrostatic_bulk_modulus_GPa": 71.8}, "structure": {"cell": {"a": 15.083, "b": 3.986, "c": 6.375, "beta": 93.86}, "sites": [["Sc", "4i", 0.0033, 0, 0.248], ["Sc", "4i", 0.2132, 0, 0.3332], ["Sc", "4i", 0.3522, 0, 0.0144], ["Co", "4i", 0.167, 0, 0.7243], ["Al", "4i", 0.4018, 0, 0.4777]], "relaxed_in": "r²SCAN", "starting_structure": "a calculated one from the Alexandria database"}, "ground_state": {"method": "r²SCAN", "program": "dft", "energy_above_hull_meV_per_atom": 87, "magnetic_order": "antiferromagnetic", "kind_of_order_is_decided_in_this_method": false}, "notes_on_the_results": {"notes": ["With 2% less and more volume (steps of 0.02 in ln V), and the shape and atoms relaxed, in the same magnetic order, the pressure changes by +1.51 and −1.37 GPa, which is a bulk modulus of 71.8 GPa. Each 1% of volume changes a by 0.29%, b by 0.19% and c by 0.53%, and the angles too.", "The integral of the spin density's size, which is 0.21 μB per atom, changes by −17.59% when squeezed and by +18.19% when stretched, so d ln m/d ln V is 8.94.", "The remaining notes are on the crystal's structure and ground state.", "The magnetic order is undecided, since the lowest states are too close to rank with confidence. Only some starts reach its moments, and DFT often gives such a metal moments that the real one lacks, so this one's may not be real."]}, "run_times": {"this_property": ["r²SCAN relaxation in a fixed cell, 7 runs (20 atoms, 252 k-points, spin-polarised): from 2.5 min (2 steps) to 5.8 min (5 steps) on 16 vCPUs (Intel Xeon), summing to 29 min."]}}